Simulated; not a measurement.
{"formula": "In2CrTiF8", "space_group": "P-1", "property": "phonon spectrum", "method": {"name": "harmonic phonons by finite displacements in r²SCAN+U+rVV10", "program": "The DFT code for the forces and phonopy 4.13 for the interpolation, with our own scripts for the force constants and sums", "known_error": "In our tests of r²SCAN on magnetic insulators, mostly with a U, the highest optical frequency at Γ, without any longitudinal shift, was typically 1% from the measured one and at worst 35% (17 crystals), and the entropy, which lacks the spins' part, up to 22% too low (4)."}, "notes": ["The force constants are from frozen waves at 8 distinct wavevectors, on a superlattice that is at least 10 Å across.", "The LO–TO splitting is from Born charges and ε∞ found by perturbation theory with PBEsol+U, on the crystal as relaxed in PBEsol+U, with a U of 2.8 eV on Cr and 4 eV on Ti, so the longitudinal modes and the highest frequency are less sure than the rest.", "The optical frequencies at Γ are without the shift of the longitudinal modes.", "The sums over the modes are given whether or not the crystal survives to each temperature, and leave out anharmonicity, thermal expansion and the spins' part.", "An instability between the calculated wavevectors could be missed, as could a weak one to a uniform strain.", "The Debye temperature is that of a Debye spectrum with the same mean frequency, and can lie far from the usual one, which rests on the sound waves.", "The dispersion's lines are in the reciprocal axes of the conventional cell, and run from Γ up to the wave that doubles the primitive cell. A point with * is interpolated, which is least sure for the lowest branches, and can make a real mode imaginary. At ζ = 0 the longitudinal modes have their shift for that direction.", "Wavevectors q are in the reciprocal axes of the conventional cell.", "The remaining notes are on the crystal's structure and ground state.", "In our tests on five chlorides and bromides, the gap in r²SCAN with a U was up to 1.5 eV too narrow. We have tested no fluoride, whose gap may be several eV too narrow.", "r²SCAN+U+rVV10 can choose the wrong magnetic order, or give one to a crystal that really has none."], "caution": "The crystal's structure or ground state is in some doubt; see the notes after the results.", "values": {"has_imaginary_modes": false, "highest_frequency_cm-1": 629, "optical_frequencies_at_gamma_cm-1": [35, 50, 73, 80, 90, 99, 117, 140, 145, 158, 164, 166, 175, 199, 200, 206, 225, 245, 259, 272, 273, 289, 296, 405, 416, 419, 483, 494, 495, 499, 501, 508, 567], "highest_longitudinal_frequency_at_gamma_cm-1": 627, "frequencies_at_zone_boundary_cm-1": {"q = (0, 1/2, 0)": [26, 40, 47, 53, 66, 75, 78, 92, 114, 122, 129, 146, 147, 156, 170, 178, 188, 191, 206, 230, 258, 259, 271, 277, 286, 300, 407, 419, 432, 483, 486, 499, 499, 501, 567, 629], "q = (1/2, 0, 1/2)": [29, 31, 53, 65, 78, 98, 103, 104, 120, 121, 129, 140, 153, 158, 163, 182, 196, 201, 207, 222, 223, 231, 274, 276, 296, 297, 428, 432, 439, 440, 497, 502, 504, 514, 543, 564], "q = (1/2, 1/2, 1/2)": [29, 30, 56, 64, 80, 96, 104, 111, 119, 123, 133, 136, 149, 164, 172, 173, 192, 197, 204, 222, 225, 236, 271, 277, 294, 296, 428, 434, 437, 438, 494, 500, 505, 522, 540, 567], "q = (0, 1/2, 1/2)": [44, 51, 61, 66, 75, 76, 94, 95, 122, 132, 137, 137, 142, 150, 168, 186, 189, 207, 221, 222, 242, 256, 268, 279, 338, 340, 350, 355, 433, 447, 486, 503, 510, 511, 572, 596], "q = (1/2, 0, 0)": [46, 56, 57, 61, 77, 87, 90, 96, 114, 123, 135, 148, 159, 160, 164, 165, 203, 204, 220, 222, 252, 257, 281, 282, 327, 345, 348, 375, 435, 443, 484, 497, 504, 510, 577, 592], "q = (0, 0, 1/2)": [46, 53, 59, 62, 76, 81, 104, 107, 121, 131, 133, 134, 150, 152, 163, 167, 209, 219, 223, 230, 243, 256, 260, 278, 335, 338, 357, 358, 432, 444, 486, 497, 509, 511, 572, 596], "q = (1/2, 1/2, 0)": [52, 54, 58, 60, 76, 88, 91, 100, 112, 121, 136, 151, 151, 155, 163, 175, 197, 210, 220, 223, 251, 259, 262, 294, 326, 345, 359, 370, 429, 445, 484, 494, 507, 510, 572, 600]}, "dispersion_cm-1": {"(ζ, 0, 0)": {"ζ = 0": [0, 0, 0, 35, 50, 80, 80, 90, 116, 117, 140, 145, 158, 166, 166, 178, 199, 200, 209, 245, 251, 266, 272, 280, 290, 296, 405, 419, 423, 483, 494, 496, 501, 508, 567, 579], "ζ = 1/4*": [31, 38, 53, 62, 71, 77, 89, 95, 103, 115, 135, 144, 154, 159, 172, 173, 196, 204, 216, 236, 254, 260, 264, 288, 306, 318, 381, 401, 432, 452, 483, 499, 506, 522, 573, 583], "ζ = 1/2": [46, 56, 57, 61, 77, 87, 90, 96, 114, 123, 135, 148, 159, 160, 164, 165, 203, 204, 220, 222, 252, 257, 281, 282, 327, 345, 348, 375, 435, 443, 484, 497, 504, 510, 577, 592]}, "(0, ζ, 0)": {"ζ = 0": [0, 0, 0, 36, 50, 76, 80, 90, 117, 140, 145, 148, 159, 165, 166, 176, 199, 200, 206, 226, 245, 259, 272, 273, 289, 296, 407, 419, 420, 483, 494, 499, 501, 503, 567, 624], "ζ = 1/4*": [19, 32, 37, 49, 54, 73, 77, 89, 111, 134, 141, 145, 155, 158, 168, 177, 193, 197, 206, 228, 252, 259, 273, 274, 287, 298, 407, 419, 425, 483, 495, 497, 499, 501, 567, 627], "ζ = 1/2": [26, 40, 47, 53, 66, 75, 78, 92, 114, 122, 129, 146, 147, 156, 170, 178, 188, 191, 206, 230, 258, 259, 271, 277, 286, 300, 407, 419, 432, 483, 486, 499, 499, 501, 567, 629]}, "(0, 0, ζ)": {"ζ = 0": [0, 0, 0, 50, 64, 74, 80, 90, 101, 117, 140, 145, 164, 166, 167, 186, 200, 201, 206, 226, 245, 270, 272, 279, 289, 296, 412, 417, 419, 483, 494, 497, 500, 508, 562, 567], "ζ = 1/4*": [35, 44, 46, 50, 77, 88, 90, 92, 103, 120, 130, 145, 155, 159, 168, 178, 201, 204, 216, 236, 246, 261, 264, 280, 298, 317, 388, 396, 423, 465, 484, 499, 506, 515, 565, 584], "ζ = 1/2": [46, 53, 59, 62, 76, 81, 104, 107, 121, 131, 133, 134, 150, 152, 163, 167, 209, 219, 223, 230, 243, 256, 260, 278, 335, 338, 357, 358, 432, 444, 486, 497, 509, 511, 572, 596]}}, "density_of_states": {"bin_width_cm-1": 40, "percent_of_modes": [3, 11, 11, 12, 10, 9, 9, 5, 2, 2, 5, 3, 10, 2, 5, 0]}, "mean_frequency_cm-1": 251, "mean_frequency_by_element_cm-1": {"In": 69, "Cr": 335, "Ti": 310, "F": 279}, "debye_temperature_of_the_mean_frequency_K": 482, "widest_gap_cm-1": 0, "zero_point_energy_meV_per_atom": 46.7, "vibrational_free_energy_meV_per_atom": {"50 K": 46, "100 K": 43, "200 K": 27, "298 K": 2, "600 K": -115, "1000 K": -327}, "vibrational_entropy_J_per_K_mol_atoms": {"50 K": 3.6, "100 K": 9.7, "200 K": 20.4, "298 K": 28.4, "600 K": 44.4, "1000 K": 56.8}, "isochoric_heat_capacity_J_per_K_mol_atoms": {"50 K": 6.0, "100 K": 12.0, "200 K": 18.6, "298 K": 21.4, "600 K": 23.9, "1000 K": 24.6}, "isochoric_specific_heat_at_298_K_J_per_g_K": 0.534, "mean_on_site_force_constant_N_per_m": {"In": 42, "Cr": 432, "Ti": 339, "F": 113}, "rms_displacement_along_one_axis_at_298_K_Å": {"In": 0.155, "Cr": 0.089, "Ti": 0.092, "F": 0.126}, "rms_displacement_along_one_axis_at_0_K_Å": {"In": 0.051, "Cr": 0.04, "Ti": 0.042, "F": 0.067}, "rms_displacement_by_axis_at_298_K_Å": {"In": {"a": 0.129, "b": 0.16, "c": 0.176}, "Cr": {"a": 0.076, "b": 0.108, "c": 0.078}, "Ti": {"a": 0.079, "b": 0.111, "c": 0.08}, "F": {"a": 0.119, "b": 0.136, "c": 0.124}}}, "structure": {"cell": {"a": 5.033, "b": 7.09, "c": 5.421, "alpha": 106.63, "beta": 89.7, "gamma": 111.28}, "sites": [["In", "2i", 0.2744, 0.4983, 0.2421], ["Cr", "1d", 0.5, 0, 0], ["Ti", "1b", 0, 0, 0.5], ["F", "2i", 0.2162, 0.7213, 0.9373], ["F", "2i", -0.0047, 0.7203, 0.4334], ["F", "2i", 0.3666, 0.0867, 0.3315], ["F", "2i", 0.2366, 0.0831, 0.8422]], "relaxed_in": "r²SCAN+U+rVV10 (U = 1 eV on Cr and 1.4 eV on Ti)", "starting_structure": "a calculated one from the Alexandria database"}, "ground_state": {"method": "r²SCAN+U+rVV10", "program": "dft", "energy_above_hull_meV_per_atom": 0, "magnetic_order": "antiferromagnetic"}, "notes_on_the_results": {"notes": ["The zone's boundary is listed only where a wave doubles the cell. The softest mode there has 99% of its kinetic energy on In, and moves the atoms mostly along c. In moves furthest.", "The spectrum has no gap wider than 6 cm⁻¹.", "The forces are those of its calculated antiferromagnetic order at 0 K.", "The remaining notes are on the crystal's structure and ground state.", "The crystal's strongest bonds, judged by their lengths, formed layers before its relaxation, and now form a three-dimensional network."]}, "run_times": {"this_property": ["r²SCAN+U+rVV10 single point, 180 runs (spin-polarised): from 17 s (24 atoms, 72 k-points) to 84 s (48 atoms, 36 k-points) on 16 vCPUs, summing to 2.3 h.", "PBEsol+U single point, 2 runs (24 atoms, 36 k-points, spin-polarised): 9 to 11 s each on 16 vCPUs (AMD EPYC).", "PBEsol+U single point, 2 runs (24 atoms, 3×3×3 k-mesh, spin-polarised, light settings): 13 to 16 s each on 4 vCPUs (AMD EPYC).", "PBEsol+U search for the lowest filling of the orbitals, 2 runs (24 atoms, 8 k-points, spin-polarised, light settings): 11 to 82 s each on 4 vCPUs (AMD EPYC).", "PBEsol+U relaxation, 2 runs (24 atoms, spin-polarised): 21 s (36 k-points, 8 steps) and 29 s (120 k-points, 2 steps) on 16 vCPUs (AMD EPYC).", "PBEsol+U single point with band energies, 2 runs (24 atoms, 120 k-points, spin-polarised): 21 s (bands at 7 k-points) and 37 s (bands at 116 k-points) on 16 vCPUs (AMD EPYC).", "PBEsol+U DFPT permittivity and Born charges with their ground state (24 atoms, 48 k-points, further k-points of its own for the field's response, spin-polarised): 1.9 min on 16 vCPUs (AMD EPYC).", "phonopy, phonon spectrum and thermal properties from given force constants (12 atoms): 5 s on 4 vCPUs (AMD EPYC).", "phonopy, phonon density of states from given force constants (12 atoms): 3 s on 4 vCPUs (AMD EPYC).", "phonopy, phonon dispersion from given force constants (12 atoms): 2 s on 4 vCPUs (AMD EPYC).", "Together these used 38 vCPU-hours."]}}